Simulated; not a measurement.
{"series": "the reactions of one bond (at Si171–O248, one of the stack's own Si–O bonds) in a stack of monoclinic HfO₂(001) on amorphous SiO₂, by the reagent", "what_changes": "the reagent", "about": "These values are gathered from the members' own records, and the series may have further members that aren't given here. A pair of members is compared in the methods that have both. The methods disagree on it if two put it in opposite orders, each by more than any stated margin, and it's otherwise too close to tell if one is within that margin. Signs are counted likewise. A percentage is null where the mean size is within the margin. Agreement between methods doesn't show that they're right.", "quantities": [{"quantity": "the barrier from the start, in eV", "methods_and_checks": ["Plane-wave PAW DFT, with waves that fade out about a cutoff of 510 eV and end at 561, the one k-point (¼, ¼, ¼) and 0.01 eV of Gaussian smearing. A learned potential proposed each route, and r²SCAN and HSE06 each relaxed its ends and its elastic band, unless a member's note says otherwise. The other hybrids are single points on HSE06's path, and the other functionals on r²SCAN's. Each member has its own lowest route, so the partner atoms can differ, as well as what the series changes. A route has a start and an end. Each is this route's own local minimum, with the reactants or the products side by side, and their lowest form can lie well under it. Against 10 measured activation energies of H₂'s reaction with dangling bonds and of the H's loss, with zero-point terms, HSE06 was 0.35 eV off on average (16% of their size). That missed our marks, but beat predicting no change between like cases. The others' mean misses were: HISS 0.36 eV (17%), r²SCAN 0.39 eV (18%). At the Si and Ge of a channel, its barriers counted from H₂ in the gas were on average 0.33 eV too low (21%), and its energies to free an H atom 0.48 eV too high (18%). Some of the measured barriers count from H₂ dissolved in the oxide, which could move that first error by 0.1 eV (6%) either way. Those are all in Si, SiGe, SiC or SiO₂, and no other material's, passivant's or step's energy was checked."], "members": [{"member": "HCl", "note": "The step is Si–O + HCl → Si–Cl + H–O. In HSE06 and r²SCAN the step between the relaxed ends differs from its name, as O133–Si171 also forms. In HSE06 and r²SCAN the program warned that an end may lie above its minimum, which would make the barrier from it too low.", "HSE06": 2.18, "HISS": 2.3, "r²SCAN": 2.05, "r²SCAN+rVV10": 2.02, "RPBE": 2.19}, {"member": "HF", "note": "The step is Si–O + HF → Si–F + H–O. In HSE06 and r²SCAN the step between the relaxed ends differs from its name, as O133–Si171 also forms. In HSE06 and r²SCAN the program warned that an end may lie above its minimum, which would make the barrier from it too low. In r²SCAN the path dips at least 0.07 eV under its end on that side of the top, so the barrier from that dip is higher.", "HSE06": 1.8, "HISS": 1.88, "r²SCAN": 1.63, "r²SCAN+rVV10": 1.6, "RPBE": 1.82}, {"member": "H₂", "note": "The step is Si–O + H₂ → Si–H + H–O. In HSE06 and r²SCAN the step between the relaxed ends differs from its name, as O133–Si171 also forms and Si161–O249 also forms. In HSE06 and r²SCAN an atom over 5 Å away moves by over 0.4 Å between the ends, so the energies may include a change in the stack itself. In HSE06 the path passes a well of at least 0.33 eV, so it is more than one step, and only one of its tops was climbed. In r²SCAN the path passes a well of at least 0.29 eV, so it is more than one step, and only one of its tops was climbed.", "HSE06": 2.29, "HISS": 2.37, "r²SCAN": 2.34, "r²SCAN+rVV10": 2.29, "RPBE": 2.52}, {"member": "H₂O", "note": "The step is Si–O + H₂O → Si–OH + H–O. In HSE06 and r²SCAN the step between the relaxed ends differs from its name, as Si171–O253 also breaks and O133–Si171 also forms.", "HSE06": 1.59, "HISS": 1.71, "r²SCAN": 1.44, "r²SCAN+rVV10": 1.4, "RPBE": 1.63}, {"member": "NH₃", "note": "The step is Si–O + NH₃ → Si–NH₂ + H–O. In HSE06 and r²SCAN the step between the relaxed ends differs from its name, as Si171–O253 also breaks and O133–Si171 also forms. In r²SCAN the path passes a well of at least 0.20 eV, so it is more than one step, and only one of its tops was climbed.", "HSE06": 1.69, "HISS": 1.82, "r²SCAN": 1.6, "r²SCAN+rVV10": 1.56, "RPBE": 1.7}, {"member": "an H atom", "note": "The step is Si–O + a free H atom → Si• + H–O. In HSE06 and r²SCAN the step between the relaxed ends differs from its name, as O133–Si171 also forms. In HSE06 the program warned that the band's images may be in different electronic states. The two paths differ in whether Hf43–O133 changes, so some of the functionals' spread may come from that.", "HSE06": 0.58, "HISS": 0.63, "LC-ωPBE": 0.64, "r²SCAN": 0.47, "r²SCAN+rVV10": 0.47, "RPBE": 0.68}], "agreement": {"margin": 0.05, "all methods": {"on_each_member's_sign": {"agree": 6, "disagree": 0}, "on_each_pair's_order": {"agree": 14, "disagree": 0, "too_close_to_tell": 1}}, "HISS against HSE06": {"on_each_member's_sign": {"agree": 6, "disagree": 0}, "on_each_pair's_order": {"agree": 15, "disagree": 0}, "mean_difference": 0.0967, "mean_absolute_difference_as_percent_of_the_mean_size": 5.7, "mean_absolute_difference_in_changes_between_members_as_percent_of_their_mean_size": 5.4}, "r²SCAN against HSE06": {"on_each_member's_sign": {"agree": 6, "disagree": 0}, "on_each_pair's_order": {"agree": 14, "disagree": 0, "too_close_to_tell": 1}, "mean_difference": -0.1, "mean_absolute_difference_as_percent_of_the_mean_size": 6.9, "mean_absolute_difference_in_changes_between_members_as_percent_of_their_mean_size": 12.5}, "r²SCAN+rVV10 against HSE06": {"on_each_member's_sign": {"agree": 6, "disagree": 0}, "on_each_pair's_order": {"agree": 14, "disagree": 0, "too_close_to_tell": 1}, "mean_difference": -0.132, "mean_absolute_difference_as_percent_of_the_mean_size": 7.8, "mean_absolute_difference_in_changes_between_members_as_percent_of_their_mean_size": 12.2}, "RPBE against HSE06": {"on_each_member's_sign": {"agree": 6, "disagree": 0}, "on_each_pair's_order": {"agree": 15, "disagree": 0}, "mean_difference": 0.0683, "mean_absolute_difference_as_percent_of_the_mean_size": 4.0, "mean_absolute_difference_in_changes_between_members_as_percent_of_their_mean_size": 13.3}}}, {"quantity": "the reverse barrier, in eV", "methods_and_checks": ["Plane-wave PAW DFT, with waves that fade out about a cutoff of 510 eV and end at 561, the one k-point (¼, ¼, ¼) and 0.01 eV of Gaussian smearing. A learned potential proposed each route, and r²SCAN and HSE06 each relaxed its ends and its elastic band, unless a member's note says otherwise. The other hybrids are single points on HSE06's path, and the other functionals on r²SCAN's. Each member has its own lowest route, so the partner atoms can differ, as well as what the series changes. A route has a start and an end. Each is this route's own local minimum, with the reactants or the products side by side, and their lowest form can lie well under it. Against 10 measured activation energies of H₂'s reaction with dangling bonds and of the H's loss, with zero-point terms, HSE06 was 0.35 eV off on average (16% of their size). That missed our marks, but beat predicting no change between like cases. The others' mean misses were: HISS 0.36 eV (17%), r²SCAN 0.39 eV (18%). At the Si and Ge of a channel, its barriers counted from H₂ in the gas were on average 0.33 eV too low (21%), and its energies to free an H atom 0.48 eV too high (18%). Some of the measured barriers count from H₂ dissolved in the oxide, which could move that first error by 0.1 eV (6%) either way. Those are all in Si, SiGe, SiC or SiO₂, and no other material's, passivant's or step's energy was checked."], "members": [{"member": "HCl", "note": "The step is Si–O + HCl → Si–Cl + H–O. In HSE06 and r²SCAN the step between the relaxed ends differs from its name, as O133–Si171 also forms. In HSE06 and r²SCAN the program warned that an end may lie above its minimum, which would make the barrier from it too low.", "HSE06": 0.82, "HISS": 0.84, "r²SCAN": 0.69, "r²SCAN+rVV10": 0.69, "RPBE": 0.93}, {"member": "HF", "note": "The step is Si–O + HF → Si–F + H–O. In HSE06 and r²SCAN the step between the relaxed ends differs from its name, as O133–Si171 also forms. In HSE06 and r²SCAN the program warned that an end may lie above its minimum, which would make the barrier from it too low. In r²SCAN the path dips at least 0.07 eV under its end on that side of the top, so the barrier from that dip is higher.", "HSE06": 1.07, "HISS": 1.12, "r²SCAN": 1.01, "r²SCAN+rVV10": 1.01, "RPBE": 1.08}, {"member": "H₂", "note": "The step is Si–O + H₂ → Si–H + H–O. In HSE06 and r²SCAN the step between the relaxed ends differs from its name, as O133–Si171 also forms and Si161–O249 also forms. In HSE06 and r²SCAN an atom over 5 Å away moves by over 0.4 Å between the ends, so the energies may include a change in the stack itself. In HSE06 the path passes a well of at least 0.33 eV, so it is more than one step, and only one of its tops was climbed. In r²SCAN the path passes a well of at least 0.29 eV, so it is more than one step, and only one of its tops was climbed.", "HSE06": 1.26, "HISS": 1.33, "r²SCAN": 1.28, "r²SCAN+rVV10": 1.28, "RPBE": 1.03}, {"member": "H₂O", "note": "The step is Si–O + H₂O → Si–OH + H–O. In HSE06 and r²SCAN the step between the relaxed ends differs from its name, as Si171–O253 also breaks and O133–Si171 also forms.", "HSE06": 1.5, "HISS": 1.59, "r²SCAN": 1.42, "r²SCAN+rVV10": 1.38, "RPBE": 1.59}, {"member": "NH₃", "note": "The step is Si–O + NH₃ → Si–NH₂ + H–O. In HSE06 and r²SCAN the step between the relaxed ends differs from its name, as Si171–O253 also breaks and O133–Si171 also forms. In r²SCAN the path passes a well of at least 0.20 eV, so it is more than one step, and only one of its tops was climbed.", "HSE06": 1.32, "HISS": 1.42, "r²SCAN": 1.27, "r²SCAN+rVV10": 1.23, "RPBE": 1.41}, {"member": "an H atom", "note": "The step is Si–O + a free H atom → Si• + H–O. In HSE06 and r²SCAN the step between the relaxed ends differs from its name, as O133–Si171 also forms. In HSE06 the program warned that the band's images may be in different electronic states. The two paths differ in whether Hf43–O133 changes, so some of the functionals' spread may come from that.", "HSE06": 0.53, "HISS": 0.41, "LC-ωPBE": 0.22, "r²SCAN": 0.46, "r²SCAN+rVV10": 0.44, "RPBE": 0.84}], "agreement": {"margin": 0.05, "all methods": {"on_each_member's_sign": {"agree": 6, "disagree": 0}, "on_each_pair's_order": {"agree": 13, "disagree": 0, "too_close_to_tell": 2}}, "HISS against HSE06": {"on_each_member's_sign": {"agree": 6, "disagree": 0}, "on_each_pair's_order": {"agree": 15, "disagree": 0}, "mean_difference": 0.035, "mean_absolute_difference_as_percent_of_the_mean_size": 6.9, "mean_absolute_difference_in_changes_between_members_as_percent_of_their_mean_size": 20.3}, "r²SCAN against HSE06": {"on_each_member's_sign": {"agree": 6, "disagree": 0}, "on_each_pair's_order": {"agree": 14, "disagree": 0, "too_close_to_tell": 1}, "mean_difference": -0.0617, "mean_absolute_difference_as_percent_of_the_mean_size": 6.3, "mean_absolute_difference_in_changes_between_members_as_percent_of_their_mean_size": 13.0}, "r²SCAN+rVV10 against HSE06": {"on_each_member's_sign": {"agree": 6, "disagree": 0}, "on_each_pair's_order": {"agree": 14, "disagree": 0, "too_close_to_tell": 1}, "mean_difference": -0.0783, "mean_absolute_difference_as_percent_of_the_mean_size": 7.8, "mean_absolute_difference_in_changes_between_members_as_percent_of_their_mean_size": 14.2}, "RPBE against HSE06": {"on_each_member's_sign": {"agree": 6, "disagree": 0}, "on_each_pair's_order": {"agree": 14, "disagree": 0, "too_close_to_tell": 1}, "mean_difference": 0.0633, "mean_absolute_difference_as_percent_of_the_mean_size": 12.9, "mean_absolute_difference_in_changes_between_members_as_percent_of_their_mean_size": 45.9}}}, {"quantity": "the reaction energy, in eV", "methods_and_checks": ["Plane-wave PAW DFT, with waves that fade out about a cutoff of 510 eV and end at 561, the one k-point (¼, ¼, ¼) and 0.01 eV of Gaussian smearing. A learned potential proposed each route, and r²SCAN and HSE06 each relaxed its ends and its elastic band, unless a member's note says otherwise. The other hybrids are single points on HSE06's path, and the other functionals on r²SCAN's. Each member has its own lowest route, so the partner atoms can differ, as well as what the series changes. A route has a start and an end. Each is this route's own local minimum, with the reactants or the products side by side, and their lowest form can lie well under it. Against 10 measured activation energies of H₂'s reaction with dangling bonds and of the H's loss, with zero-point terms, HSE06 was 0.35 eV off on average (16% of their size). That missed our marks, but beat predicting no change between like cases. The others' mean misses were: HISS 0.36 eV (17%), r²SCAN 0.39 eV (18%). At the Si and Ge of a channel, its barriers counted from H₂ in the gas were on average 0.33 eV too low (21%), and its energies to free an H atom 0.48 eV too high (18%). Some of the measured barriers count from H₂ dissolved in the oxide, which could move that first error by 0.1 eV (6%) either way. Those are all in Si, SiGe, SiC or SiO₂, and no other material's, passivant's or step's energy was checked."], "members": [{"member": "HCl", "note": "The step is Si–O + HCl → Si–Cl + H–O. In HSE06 and r²SCAN the step between the relaxed ends differs from its name, as O133–Si171 also forms. In HSE06 and r²SCAN the program warned that an end may lie above its minimum, which would make the barrier from it too low.", "HSE06": 1.36, "HISS": 1.45, "r²SCAN": 1.36, "r²SCAN+rVV10": 1.33, "RPBE": 1.26}, {"member": "HF", "note": "The step is Si–O + HF → Si–F + H–O. In HSE06 and r²SCAN the step between the relaxed ends differs from its name, as O133–Si171 also forms. In HSE06 and r²SCAN the program warned that an end may lie above its minimum, which would make the barrier from it too low. In r²SCAN the path dips at least 0.07 eV under its end on that side of the top, so the barrier from that dip is higher.", "HSE06": 0.72, "HISS": 0.77, "r²SCAN": 0.62, "r²SCAN+rVV10": 0.59, "RPBE": 0.73}, {"member": "H₂", "note": "The step is Si–O + H₂ → Si–H + H–O. In HSE06 and r²SCAN the step between the relaxed ends differs from its name, as O133–Si171 also forms and Si161–O249 also forms. In HSE06 and r²SCAN an atom over 5 Å away moves by over 0.4 Å between the ends, so the energies may include a change in the stack itself. In HSE06 the path passes a well of at least 0.33 eV, so it is more than one step, and only one of its tops was climbed. In r²SCAN the path passes a well of at least 0.29 eV, so it is more than one step, and only one of its tops was climbed.", "HSE06": 1.03, "HISS": 1.04, "r²SCAN": 1.06, "r²SCAN+rVV10": 1.01, "RPBE": 1.5}, {"member": "H₂O", "note": "The step is Si–O + H₂O → Si–OH + H–O. In HSE06 and r²SCAN the step between the relaxed ends differs from its name, as Si171–O253 also breaks and O133–Si171 also forms.", "HSE06": 0.09, "HISS": 0.11, "r²SCAN": 0.02, "r²SCAN+rVV10": 0.03, "RPBE": 0.04}, {"member": "NH₃", "note": "The step is Si–O + NH₃ → Si–NH₂ + H–O. In HSE06 and r²SCAN the step between the relaxed ends differs from its name, as Si171–O253 also breaks and O133–Si171 also forms. In r²SCAN the path passes a well of at least 0.20 eV, so it is more than one step, and only one of its tops was climbed.", "HSE06": 0.37, "HISS": 0.4, "r²SCAN": 0.33, "r²SCAN+rVV10": 0.33, "RPBE": 0.3}, {"member": "an H atom", "note": "The step is Si–O + a free H atom → Si• + H–O. In HSE06 and r²SCAN the step between the relaxed ends differs from its name, as O133–Si171 also forms. In HSE06 the program warned that the band's images may be in different electronic states. The two paths differ in whether Hf43–O133 changes, so some of the functionals' spread may come from that.", "HSE06": 0.04, "HISS": 0.22, "LC-ωPBE": 0.41, "r²SCAN": 0.02, "r²SCAN+rVV10": 0.03, "RPBE": -0.15}], "agreement": {"margin": 0.05, "all methods": {"on_each_member's_sign": {"agree": 4, "disagree": 1, "too_close_to_tell": 1}, "on_each_pair's_order": {"agree": 13, "disagree": 2}}, "HISS against HSE06": {"on_each_member's_sign": {"agree": 5, "disagree": 0, "too_close_to_tell": 1}, "on_each_pair's_order": {"agree": 14, "disagree": 0, "too_close_to_tell": 1}, "mean_difference": 0.0633, "mean_absolute_difference_as_percent_of_the_mean_size": 10.5, "mean_absolute_difference_in_changes_between_members_as_percent_of_their_mean_size": 11.1}, "r²SCAN against HSE06": {"on_each_member's_sign": {"agree": 4, "disagree": 0, "too_close_to_tell": 2}, "on_each_pair's_order": {"agree": 14, "disagree": 0, "too_close_to_tell": 1}, "mean_difference": -0.0333, "mean_absolute_difference_as_percent_of_the_mean_size": 7.2, "mean_absolute_difference_in_changes_between_members_as_percent_of_their_mean_size": 9.0}, "r²SCAN+rVV10 against HSE06": {"on_each_member's_sign": {"agree": 4, "disagree": 0, "too_close_to_tell": 2}, "on_each_pair's_order": {"agree": 14, "disagree": 0, "too_close_to_tell": 1}, "mean_difference": -0.0483, "mean_absolute_difference_as_percent_of_the_mean_size": 8.0, "mean_absolute_difference_in_changes_between_members_as_percent_of_their_mean_size": 7.5}, "RPBE against HSE06": {"on_each_member's_sign": {"agree": 4, "disagree": 0, "too_close_to_tell": 2}, "on_each_pair's_order": {"agree": 13, "disagree": 1, "too_close_to_tell": 1}, "mean_difference": 0.0117, "mean_absolute_difference_as_percent_of_the_mean_size": 24.7, "mean_absolute_difference_in_changes_between_members_as_percent_of_their_mean_size": 37.4}}}, {"quantity": "the top's height over the separated reactants, with the site neutral, any molecule in the gas and any carrier at the band edge of monoclinic HfO₂, in eV", "methods_and_checks": ["Plane-wave PAW DFT, with waves that fade out about a cutoff of 510 eV and end at 561, the one k-point (¼, ¼, ¼) and 0.01 eV of Gaussian smearing. A learned potential proposed each route, and r²SCAN and HSE06 each relaxed its ends and its elastic band, unless a member's note says otherwise. The other hybrids are single points on HSE06's path, and the other functionals on r²SCAN's. Each member has its own lowest route, so the partner atoms can differ, as well as what the series changes. A route has a start and an end. Each is this route's own local minimum, with the reactants or the products side by side, and their lowest form can lie well under it. Against 10 measured activation energies of H₂'s reaction with dangling bonds and of the H's loss, with zero-point terms, HSE06 was 0.35 eV off on average (16% of their size). That missed our marks, but beat predicting no change between like cases. The others' mean misses were: HISS 0.36 eV (17%), r²SCAN 0.39 eV (18%). At the Si and Ge of a channel, its barriers counted from H₂ in the gas were on average 0.33 eV too low (21%), and its energies to free an H atom 0.48 eV too high (18%). Some of the measured barriers count from H₂ dissolved in the oxide, which could move that first error by 0.1 eV (6%) either way. Those are all in Si, SiGe, SiC or SiO₂, and no other material's, passivant's or step's energy was checked."], "members": [{"member": "HCl", "note": "The step is Si–O + HCl → Si–Cl + H–O. In HSE06 and r²SCAN the step between the relaxed ends differs from its name, as O133–Si171 also forms. In HSE06 and r²SCAN the program warned that an end may lie above its minimum, which would make the barrier from it too low.", "HSE06": 2.33, "HISS": 2.39, "r²SCAN": 1.96, "r²SCAN+rVV10": 1.62, "RPBE": 2.76}, {"member": "HF", "note": "The step is Si–O + HF → Si–F + H–O. In HSE06 and r²SCAN the step between the relaxed ends differs from its name, as O133–Si171 also forms. In HSE06 and r²SCAN the program warned that an end may lie above its minimum, which would make the barrier from it too low. In r²SCAN the path dips at least 0.07 eV under its end on that side of the top, so the barrier from that dip is higher.", "HSE06": 1.51, "HISS": 1.57, "r²SCAN": 1.19, "r²SCAN+rVV10": 1.01, "RPBE": 1.74}, {"member": "H₂", "note": "The step is Si–O + H₂ → Si–H + H–O. In HSE06 and r²SCAN the step between the relaxed ends differs from its name, as O133–Si171 also forms and Si161–O249 also forms. In HSE06 and r²SCAN an atom over 5 Å away moves by over 0.4 Å between the ends, so the energies may include a change in the stack itself. In HSE06 the path passes a well of at least 0.33 eV, so it is more than one step, and only one of its tops was climbed. In r²SCAN the path passes a well of at least 0.29 eV, so it is more than one step, and only one of its tops was climbed.", "HSE06": 2.31, "HISS": 2.37, "r²SCAN": 2.31, "r²SCAN+rVV10": 2.17, "RPBE": 2.66}, {"member": "H₂O", "note": "The step is Si–O + H₂O → Si–OH + H–O. In HSE06 and r²SCAN the step between the relaxed ends differs from its name, as Si171–O253 also breaks and O133–Si171 also forms.", "HSE06": 1.39, "HISS": 1.47, "r²SCAN": 1.06, "r²SCAN+rVV10": 0.82, "RPBE": 1.68}, {"member": "NH₃", "note": "The step is Si–O + NH₃ → Si–NH₂ + H–O. In HSE06 and r²SCAN the step between the relaxed ends differs from its name, as Si171–O253 also breaks and O133–Si171 also forms. In r²SCAN the path passes a well of at least 0.20 eV, so it is more than one step, and only one of its tops was climbed.", "HSE06": 1.69, "HISS": 1.77, "r²SCAN": 1.39, "r²SCAN+rVV10": 1.1, "RPBE": 2.04}, {"member": "an H atom", "note": "The step is Si–O + a free H atom → Si• + H–O. In HSE06 and r²SCAN the step between the relaxed ends differs from its name, as O133–Si171 also forms. In HSE06 the program warned that the band's images may be in different electronic states. The two paths differ in whether Hf43–O133 changes, so some of the functionals' spread may come from that.", "HSE06": 0.6, "HISS": 0.65, "LC-ωPBE": 0.67, "r²SCAN": 0.4, "r²SCAN+rVV10": 0.33, "RPBE": 0.77}], "agreement": {"margin": 0.05, "all methods": {"on_each_member's_sign": {"agree": 6, "disagree": 0}, "on_each_pair's_order": {"agree": 14, "disagree": 1}}, "HISS against HSE06": {"on_each_member's_sign": {"agree": 6, "disagree": 0}, "on_each_pair's_order": {"agree": 14, "disagree": 0, "too_close_to_tell": 1}, "mean_difference": 0.065, "mean_absolute_difference_as_percent_of_the_mean_size": 4.0, "mean_absolute_difference_in_changes_between_members_as_percent_of_their_mean_size": 1.8}, "r²SCAN against HSE06": {"on_each_member's_sign": {"agree": 6, "disagree": 0}, "on_each_pair's_order": {"agree": 14, "disagree": 0, "too_close_to_tell": 1}, "mean_difference": -0.253, "mean_absolute_difference_as_percent_of_the_mean_size": 15.5, "mean_absolute_difference_in_changes_between_members_as_percent_of_their_mean_size": 19.5}, "r²SCAN+rVV10 against HSE06": {"on_each_member's_sign": {"agree": 6, "disagree": 0}, "on_each_pair's_order": {"agree": 14, "disagree": 0, "too_close_to_tell": 1}, "mean_difference": -0.463, "mean_absolute_difference_as_percent_of_the_mean_size": 28.3, "mean_absolute_difference_in_changes_between_members_as_percent_of_their_mean_size": 33.5}, "RPBE against HSE06": {"on_each_member's_sign": {"agree": 6, "disagree": 0}, "on_each_pair's_order": {"agree": 14, "disagree": 0, "too_close_to_tell": 1}, "mean_difference": 0.303, "mean_absolute_difference_as_percent_of_the_mean_size": 18.5, "mean_absolute_difference_in_changes_between_members_as_percent_of_their_mean_size": 14.8}}}]}